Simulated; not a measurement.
{"formula": "Ba2OSe", "space_group": "Pmn2_1", "property": "spin–orbit splittings at the band edges", "method": {"name": "r²SCAN with spin–orbit coupling", "program": "dft", "known_error": "In our tests on 11 semiconductors with no atom heavier than tellurium, r²SCAN's split-off energies were typically 5% under the measured ones (in Carrier and Wei, arXiv:cond-mat/0403409), while its gaps are usually too narrow, and its spin splittings have had only one test against measurement (Sakano et al., arXiv:1205.3005)."}, "notes": ["The bands, and so the gap, were made self-consistent with spin–orbit coupling, with no atom moved.", "The remaining notes are on the crystal's structure and ground state.", "The gap in r²SCAN+rVV10 is typically 20 to 30% too narrow, by our tests."], "caution": "The crystal's structure or ground state is in some doubt; see the notes after the results.", "structure": {"cell": {"a": 4.107, "b": 8.483, "c": 6.553}, "sites": [["Ba", "2a", 0, 0.07, 0], ["Ba", "2a", 0, 0.6508, 0.0856], ["O", "2a", 0, 0.1251, 0.6207], ["Se", "2a", 0, 0.6479, 0.5933]], "relaxed_in": "r²SCAN+rVV10", "starting_structure": "a calculated one from the Open Quantum Materials Database"}, "values": {"r²SCAN_gap_without_the_coupling_eV": 2.35, "r²SCAN_gap_with_the_coupling_eV": 2.32, "valence_top_at": "Γ", "conduction_bottom_at": "Γ", "valence_spin_splitting_meV": 0, "valence_spin_splitting_coefficient_α_eV_Å": "under 0.05", "conduction_spin_splitting_meV": 0, "conduction_spin_splitting_coefficient_α_eV_Å": "under 0.05"}, "ground_state": {"method": "r²SCAN+rVV10", "program": "dft", "energy_above_hull_meV_per_atom": 104, "magnetic_order": "none"}, "notes_on_the_results": {"notes": ["Without the coupling, neither edge is a threefold level that lies clear of the other bands, so no split-off energy is given.", "Spins at the valence edge: the band's two branches lie within 1 meV of each other. Near Γ they have no splitting that is linear in k, or one with a coefficient under 0.05 eV Å. The fit gives about 0.027, which is too small to be resolved here.", "Spins at the conduction edge: the band's two branches lie within 1 meV of each other. Near Γ they have no splitting that is linear in k, or one with a coefficient under 0.05 eV Å. The fit gives about 0.017, which is too small to be resolved here.", "The remaining notes are on the crystal's structure and ground state.", "Another structure of this formula, one built by analogy with a form of Ba₂OTe, in space group P4/nmm, lies 75 meV per atom below the crystal."]}, "run_times": {"this_property": ["r²SCAN single point, 2 runs (8 atoms): 15 s (54 k-points) and 27 s (168 k-points) on 4 vCPUs (Intel Xeon).", "r²SCAN single point with band energies, 2 runs (8 atoms, 54 k-points): 15 s (bands at 4 k-points) and 45 s (bands at 84 k-points) on 4 vCPUs (Intel Xeon).", "r²SCAN+SOC single point with band energies (8 atoms, 54 k-points, with a search for the band edges over many further k-points): 33 s on 16 vCPUs (Intel Xeon).", "Together these used 16 vCPU-minutes."]}}